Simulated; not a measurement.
{"reaction": "Co(MeCp)(C2H4)2 + NH3 → Co(NH2)(C2H4)2 + MeCpH", "what": "Exchange of MeCp in bis(ethylene)(methylcyclopentadienyl)cobalt with NH3, in the gas", "ligands": {"MeCp": "methylcyclopentadienyl", "C2H4": "ethylene", "NH2": "amido"}, "about": "Each species is calculated as one uncharged molecule in vacuum, in its lowest form found, whatever its form in a real solid, liquid or vapour. Molecules are chosen to fill series, and some have never been made.", "series": ["Exchange of MeCp in M(MeCp)(C2H4)2 with NH3, in the gas", "Exchange of X in Co(C2H4)2X with NH3, in the gas"], "method": {"program": "The DFT code, in Gaussian basis sets, with all electrons and scalar relativity (X2C).", "structures": "Shapes, conformers and spins were searched with the learned potential OrbMol-v2. The lowest few of each spin were then relaxed in PBE0-D3(BJ), which also gave the harmonic vibrations. That used x2c-TZVPPall on C and H, and the energies' basis on other atoms.", "energies": "Single points on those structures, each with a search for lower electronic states, in x2c-TZVPPall (quadruple zeta from K on) with added diffuse functions, and with no counterpoise correction. Open shells are unrestricted, and so is a singlet where that lowers it. Each species has the spin that is lowest in ωB97M-V, which is the main method. ωB97M(2) is a double hybrid. Its second-order term can fail badly for a partly filled d shell, above all in the first row.", "CCSD(T)": "On restricted Hartree–Fock orbitals, in x2c-TZVPPall, plus MP2's change on going to x2c-QZVPPall with added diffuse functions. Hf to Hg instead have cc-pwCVTZ-PP and cc-pwCVQZ-PP, with core potentials. The valence is correlated, with any shells just under it, and the rest is frozen. It isn't extrapolated to a complete basis. Where CCSD(T)'s reference wasn't Hartree–Fock's lowest determinant, both runs of MP2 kept that reference, by maximum overlap. ", "thermal_terms": "An ideal gas at 1 bar, of rigid rotors with PBE0-D3(BJ)'s unscaled harmonic vibrations. The entropy of modes under about 100 cm⁻¹ is damped by Grimme's formula. Only one conformer counts, so entropies and free energies of floppy molecules are rough. All the methods share these terms, and the spin–orbit shift.", "charges_and_bond_orders": "Intrinsic charges and spin populations come from the DFT code's own form of intrinsic atomic orbitals, and bond orders are Wiberg–Mayer indices in similar orbitals.", "spin_orbit_coupling": "Only degenerate radicals' first-order lowering is counted, from their PBE0 orbitals, or for a free atom from the DFT code's built-in PBE atom."}, "check_against_measurements": "This reaction counts as unchecked, as the check had too few cases like it. On 30 measured exchange enthalpies (nearly all the mean, per ligand, of replacing all of a centre's halides, methyls or hydrides with HF or water), ωB97M-V is off by a mean of 5 kJ/mol (11%), and passes the marks that were set beforehand.", "check_of_the_search": "Of 139 random reactions that were searched again, with 2.5 times the effort and other random starts, 0 of 263 species and 2 of 32 saddles came out over 4 kJ/mol lower. The largest fall in a barrier was 41 kJ/mol (13%). The reaction enthalpies moved by a mean of 0.1 kJ/mol (0.04%). That leaves out 1 whose repeat hadn't ended.", "doubts": ["Some of these results are doubtful; see the notes after them."], "products_less_reactants": {"enthalpy_at_298_K_kJ_per_mol": {"ωB97M-V": 118.7, "PBE0-D3(BJ)": 114.2, "r²SCAN-D4": 150.4, "ωB97M(2)": 312.9, "CCSD(T)": 200.1}, "agreement": "The 5 values agree on its sign. They span 199 kJ/mol, or 167% of ωB97M-V's.", "its_parts_kJ_per_mol": {"ωB97M-V electronic energy": 128.4, "spin–orbit shift": 0.0, "PBE0-D3(BJ) zero-point energy": -11.3, "heating to 298 K": 1.7}, "PBE0-D3(BJ)_entropy_at_298_K_J_per_mol_K": 80, "ωB97M-V_Gibbs_energy_at_1_bar_kJ_per_mol": {"298 K": 95, "500 K": 78, "700 K": 62}, "D3(BJ)_dispersion's_part_of_PBE0's_value_kJ_per_mol": 17.3}, "barrier": {"path": "One step, in the reactant's spin, in which one molecule of the co-reactant binds to the centre, and passes a hydrogen to the leaving ligand's donor atom. No other mechanism was searched, and one may be faster. No saddle in the product's spin was searched, nor the crossing to it, so the real rate may be higher or lower by powers of ten. Any complex of the two reactants isn't calculated here. Where a Lewis acid meets a base such as NH3 or H2O, the barrier from their complex can be higher by 100 kJ/mol or more.", "search": "It's the lowest found in 32 tries with the learned potential OrbMol-v2, refined in PBE0-D3(BJ). Only the potential's own saddle, which lies close by, was followed downhill to both sides.", "check_against_measurements": "This kind of step is unchecked, as the check had no such case. A check on 9 measured activation energies (of β-hydride elimination from alkyls of B, Al and Ga, and of the decay of SiH4, Si2H6 and GeH4) missed its marks, as only 5 gave a saddle in PBE0. With ωB97M-V added for such saddles, 9 of the same cases give one, and ωB97M-V is off by a mean of 10 kJ/mol (6.3%), and most on Si2H6, whose saddle lies under its products. Its changes between like molecules are 83% off, and too few are clear for a verdict.", "notes": ["The saddle is a singlet, and leads to products of that spin or to their complex. Reaching the triplet product needs a change of spin, and a saddle in that spin may lie lower."], "from_the_separate_reactants_to_the_saddle_without_tunnelling": {"enthalpy_at_298_K_kJ_per_mol": {"ωB97M-V": 186.3, "PBE0-D3(BJ)": 164.9, "r²SCAN-D4": 202.5, "ωB97M(2)": 370.2}, "agreement": "The 4 values agree on its sign. They span 205 kJ/mol, or 110% of ωB97M-V's.", "no_value": {"CCSD(T)": "A species has opposed spins, which this run wasn't set up to hold."}, "its_parts_kJ_per_mol": {"ωB97M-V electronic energy": 201.6, "spin–orbit shift": 0.0, "PBE0-D3(BJ) zero-point energy": -15.0, "heating to 298 K": -0.3}, "PBE0-D3(BJ)_entropy_at_298_K_J_per_mol_K": -122, "ωB97M-V_Gibbs_energy_at_1_bar_kJ_per_mol": {"298 K": 223, "500 K": 249, "700 K": 274}, "D3(BJ)_dispersion's_part_of_PBE0's_value_kJ_per_mol": -14.0}, "saddle_in_PBE0-D3(BJ)": {"imaginary_wavenumber_cm⁻¹": 708, "breaking": [{"bond": "N–H", "length_Å": 1.541, "order": 0.29}, {"bond": "Co–C", "length_Å": 3.293, "order": 0.0}], "forming": [{"bond": "C–H", "length_Å": 1.255, "order": 0.55}, {"bond": "Co–N", "length_Å": 1.932, "order": 0.4}], "moving_hydrogen's_intrinsic_charge_e": 0.25, "centre's_intrinsic_charge_e": 1.06, "atoms_Å": "Co 0.000 0.000 0.000; C 0.847 -2.875 1.364; C -0.316 -2.139 1.842; C -0.432 -1.546 3.199; C -1.239 -2.100 0.819; C -0.761 -2.927 -0.264; C 0.451 -3.442 0.081; H 1.491 -3.409 2.057; H -1.269 -0.849 3.271; H -0.589 -2.328 3.949; H 0.482 -1.019 3.487; H -2.216 -1.640 0.872; H -1.279 -3.089 -1.199; H 1.079 -4.066 -0.539; C -0.053 -0.114 -2.045; C -1.351 0.109 -1.649; H 0.555 0.694 -2.436; H 0.308 -1.119 -2.233; H -2.046 -0.713 -1.532; H -1.797 1.087 -1.755; C -1.415 1.284 0.910; C -0.139 1.483 1.391; H -1.858 1.985 0.217; H -2.115 0.653 1.444; H 0.460 2.320 1.050; H 0.191 1.014 2.311; N 1.835 -0.529 0.297; H 1.494 -1.886 0.944; H 2.371 0.031 0.947; H 2.414 -0.650 -0.525"}}, "rates": {"method": "Transition-state theory for this one path, with no tunnelling or recrossing, for a free precursor molecule in 100 Pa of the co-reactant. It's capped where the step or its reverse would outrun the collisions of hard spheres 5 Å across. Where the two bind by over about 90 kJ/mol, most of the precursor can be held as their complex, and reacts more slowly than this. No saddle in the product's spin was searched, nor the crossing to it, so the real rate may be higher or lower by powers of ten. It's the forward rate alone, in the high-pressure limit, so a small molecule at a reactor's pressure can be far slower, and a surface far faster. The rates aren't checked against measurements, and an error of 10 kJ/mol changes one 8-fold at 300 °C. The methods share their entropies, whose error can be tenfold too, and isn't in the spread.", "200 °C": {"log10_of_the_rate_per_s": {"ωB97M-V": -17.1, "PBE0-D3(BJ)": -14.7, "r²SCAN-D4": -18.9, "ωB97M(2)": -37.4}, "spread_across_methods_in_powers_of_ten": 22.7, "in_ωB97M-V": {"set_by": "the saddle", "ΔH_kJ_per_mol": 188, "log10_of_the_prefactor_of_exp(−ΔH/RT)_per_s": 3.7}}, "300 °C": {"log10_of_the_rate_per_s": {"ωB97M-V": -13.4, "PBE0-D3(BJ)": -11.5, "r²SCAN-D4": -14.9, "ωB97M(2)": -30.2}, "spread_across_methods_in_powers_of_ten": 18.7, "in_ωB97M-V": {"set_by": "the saddle", "ΔH_kJ_per_mol": 190, "log10_of_the_prefactor_of_exp(−ΔH/RT)_per_s": 3.9}}, "400 °C": {"log10_of_the_rate_per_s": {"ωB97M-V": -10.9, "PBE0-D3(BJ)": -9.2, "r²SCAN-D4": -12.1, "ωB97M(2)": -25.1}, "spread_across_methods_in_powers_of_ten": 15.9, "in_ωB97M-V": {"set_by": "the saddle", "ΔH_kJ_per_mol": 191, "log10_of_the_prefactor_of_exp(−ΔH/RT)_per_s": 4.0}}}, "species": [{"species": "Co(MeCp)(C2H4)2", "name": "bis(ethylene)(methylcyclopentadienyl)cobalt", "formula": "C10H15Co", "spin": "singlet", "spins_tried": ["singlet", "triplet"], "starts_relaxed": {"by the learned potential": 74, "by DFT, until clearly higher": 7}, "in_PBE0-D3(BJ)": {"bonds_to_the_centre": [{"ligand": "MeCp", "count": 1, "binds": "by 5 of its 5 possible donor atoms", "distances_Å": {"Co–C": [2.052, 2.083, 2.085, 2.087, 2.089]}, "sum_of_those_bonds'_orders": 1.15, "ligand's_intrinsic_charge_e": -0.37}, {"ligand": "C2H4", "count": 2, "binds": "by 2 of its 2 possible donor atoms", "distances_Å": {"Co–C": [2.0, 2.004]}, "sum_of_those_bonds'_orders": 1.0, "ligand's_intrinsic_charge_e": -0.25}], "angles_degrees": {"C2H4–Co–C2H4": [98], "C2H4–Co–MeCp": [131]}, "centre's_charge_e": {"intrinsic": 0.87, "Bader": 0.66}, "dipole_moment_D": 1.04, "highest_filled_level_eV": -5.72, "orbital_gap_eV": 5.27, "zero_point_energy_kJ_per_mol": 583.9, "entropy_at_298_K_J_per_mol_K": 434, "strongest_harmonic_infrared_bands_[cm⁻¹,km/mol]": [[436, 42], [840, 46], [1237, 40], [1256, 35], [3141, 53]], "atoms_Å": "Co 0.000 0.000 0.000; C -1.057 -1.777 0.295; C -0.002 -1.985 -0.645; C -0.166 -2.500 -2.032; C 1.219 -1.689 0.008; C 0.913 -1.273 1.326; C -0.495 -1.349 1.510; H -2.108 -1.909 0.092; H 0.726 -2.316 -2.631; H -0.341 -3.579 -2.018; H -1.018 -2.038 -2.536; H 2.202 -1.748 -0.434; H 1.624 -0.944 2.067; H -1.035 -1.089 2.406; C -0.078 0.755 -1.851; C -1.351 0.756 -1.272; H 0.468 1.683 -1.962; H 0.194 -0.003 -2.575; H -2.069 -0.011 -1.542; H -1.803 1.678 -0.931; C 1.144 1.549 0.557; C -0.122 1.635 1.148; H 1.991 1.195 1.133; H 1.414 2.207 -0.257; H -0.260 1.349 2.184; H -0.843 2.360 0.791"}}, {"species": "NH3", "name": "ammonia", "formula": "H3N", "smiles": "N", "spin": "singlet"}, {"species": "Co(NH2)(C2H4)2", "name": "amidobis(ethylene)cobalt", "formula": "C4H10CoN", "spin": "triplet", "⟨S²⟩_in_ωB97M-V": 2.047, "spins_tried": ["singlet", "triplet"], "electronic_energies_of_other_low_spins_over_this_one_kJ_per_mol": {"broken-symmetry singlet (a mixture of spins, with ⟨S²⟩ = 0.89 in ωB97M-V)": {"ωB97M-V": 74.3, "PBE0-D3(BJ)": 69.8, "r²SCAN-D4": 74.0, "ωB97M(2)": 45.0}}, "starts_relaxed": {"by the learned potential": 38, "by DFT, until clearly higher": 4}, "in_PBE0-D3(BJ)": {"bonds_to_the_centre": [{"ligand": "NH2", "count": 1, "distances_Å": {"Co–N": 1.83}, "bond_order": 0.66, "relaxed_force_constant_N_per_m": 300, "ligand's_intrinsic_charge_e": -0.57}, {"ligand": "C2H4", "count": 2, "binds": "by 2 of its 2 possible donor atoms", "distances_Å": {"Co–C": [2.036, 2.095]}, "sum_of_those_bonds'_orders": 0.74, "ligand's_intrinsic_charge_e": -0.25}], "angles_degrees": {"C2H4–Co–C2H4": [121], "C2H4–Co–N": [118]}, "centre's_charge_e": {"intrinsic": 1.06, "Bader": 0.88}, "centre's_intrinsic_spin_population": 2.02, "dipole_moment_D": 1.49, "highest_filled_level_eV": -5.84, "orbital_gap_eV": 4.88, "zero_point_energy_kJ_per_mol": 346.5, "entropy_at_298_K_J_per_mol_K": 393, "strongest_harmonic_infrared_bands_[cm⁻¹,km/mol]": [[307, 101], [354, 50], [645, 78], [1281, 81], [1556, 28]], "atoms_Å": "Co 0.000 0.000 0.000; N 0.488 1.734 0.322; H -0.125 2.532 0.275; H 1.415 2.045 0.565; C 0.957 -1.853 -0.196; C 1.863 -0.813 -0.124; H 0.699 -2.423 0.691; H 0.731 -2.335 -1.138; H 2.352 -0.424 -1.008; H 2.317 -0.545 0.824; C -1.697 -1.015 -0.689; C -1.835 0.354 -0.809; H -1.485 -1.634 -1.551; H -2.107 -1.538 0.169; H -2.344 0.925 -0.039; H -1.702 0.857 -1.758"}}, {"species": "MeCpH", "name": "1-methylcyclopentadiene", "formula": "C6H8", "smiles": "CC1=CC=CC1", "spin": "singlet"}], "notes_on_the_results": {"doubts": ["ωB97M-V's reaction energy is 81 kJ/mol below CCSD(T)'s 210 (both electronic), so the main value is unsure.", "The reaction energy by ωB97M(2) lies 163 kJ/mol outside the range of ωB97M-V, PBE0-D3(BJ) and r²SCAN-D4. Either side may be wrong, as where one determinant describes a species badly.", "The barrier by ωB97M(2) lies 168 kJ/mol outside the range of ωB97M-V, PBE0-D3(BJ) and r²SCAN-D4. Either side may be wrong, as where one determinant describes a species badly.", "In ωB97M-V, the saddle is a mixture of spins (⟨S²⟩ is 1.00, against 0.00 for a pure singlet), and its energy isn't corrected for that.", "CCSD(T) is unsure for Co(MeCp)(C2H4)2, whose T1 diagnostic is 0.041.", "CCSD(T) is unsure for Co(NH2)(C2H4)2, whose T1 diagnostic is 0.044.", "CCSD(T) is unsure for the saddle, whose T1 diagnostic is 0.076.", "The DFT code warned of the saddle in CCSD(T) (excited root, other roots, reference not lowest), so that method's value is less sure."]}, "run_times": ["search over shapes, conformers and spins, with the learned potential OrbMol-v2, 4 runs (4 to 26 atoms): 11 to 319 s each on 4 vCPUs (AMD EPYC).", "PBE0-D3(BJ) relaxations and vibrations, in the DFT code (26 atoms): 721 s on 16 vCPUs (AMD EPYC).", "single points in four functionals, with PBE0's charges and bond orders, in the DFT code, 2 runs (26 to 30 atoms): 537 to 563 s each on 16 vCPUs (AMD EPYC).", "PBE0-D3(BJ) relaxations and vibrations, in the DFT code, 2 runs (4 to 14 atoms): 7 to 38 s each on 4 vCPUs (AMD EPYC).", "single points in four functionals, with PBE0's charges and bond orders, in the DFT code, 2 runs (4 to 14 atoms): 15 to 54 s each on 4 vCPUs (AMD EPYC).", "PBE0-D3(BJ) relaxations and vibrations, in the DFT code (16 atoms): 801 s on 8 vCPUs (AMD EPYC).", "single points in four functionals, with PBE0's charges and bond orders, in the DFT code, 2 runs (16 atoms): 155 to 256 s each on 8 vCPUs (AMD EPYC).", "CCSD(T) in a triple-zeta basis, and MP2 in a quadruple-zeta one, in the DFT code, 2 runs (26 to 30 atoms): 46 to 253 s each on one H200.", "CCSD(T) in a triple-zeta basis, and MP2 in a quadruple-zeta one, in the DFT code (4 atoms): 3 s on 4 vCPUs (AMD EPYC).", "CCSD(T) in a triple-zeta basis, and MP2 in a quadruple-zeta one, in the DFT code, in which at least one calculation stopped for want of memory (16 atoms): 619 s on 16 vCPUs (AMD EPYC).", "CCSD(T) in a triple-zeta basis, and MP2 in a quadruple-zeta one, in the DFT code (16 atoms): 505 s on 32 vCPUs (AMD EPYC).", "CCSD(T) in a triple-zeta basis, and MP2 in a quadruple-zeta one, in the DFT code (14 atoms): 27 s on 16 vCPUs (AMD EPYC).", "search for the saddle point, with the learned potential OrbMol-v2 (30 atoms): 764 s on 4 vCPUs (AMD EPYC).", "PBE0-D3(BJ) saddle search and vibrations, in the DFT code (30 atoms): 684 s on 16 vCPUs (AMD EPYC).", "CCSD(T) in a triple-zeta basis, and MP2 in a quadruple-zeta one, in the DFT code (30 atoms): 316 s on one H100."]}